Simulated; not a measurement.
{"defect": "N in place of Si", "place": "2.1 Å into the Si₀.₇₅Ge₀.₂₅ from interface 2, strained Si₀.₇₅Ge₀.₂₅(001) under SiO₂", "stack": "SiO₂ on strained Si₀.₇₅Ge₀.₂₅(001)", "series": ["N on the Si site of Si₀.₇₅Ge₀.₂₅ in a stack of SiO₂ on strained Si₀.₇₅Ge₀.₂₅(001), by its depth at interface 2, strained Si₀.₇₅Ge₀.₂₅(001) under SiO₂"], "model": "The clean cell has 208 atoms and is 10.9 × 10.9 Å in the plane. It repeats 18 Å of Si₀.₇₅Ge₀.₂₅ and 12 Å of amorphous SiO₂, with no vacuum. In the plane the Si₀.₇₅Ge₀.₂₅ has r²SCAN's lattice constant of Si (a = 5.444 Å). The alloy is ordered, but its atoms that bond to the film's anions are all Si, and so are those that bear H. Its band edges are those of a 16-atom cell of another order, which in r²SCAN lay within 0.06 eV (about 10% of the gap) of the mean of six random 64-atom ones. The film is one small, fully bonded network of about 2.2 g/cm³, which stands in for the glass. The channel's atoms with one, two and three bonds to O number 2, 5 and 2 at interface 1, and 2, 5 and 0 at interface 2. The cell has the bonds of a model of SiO₂ on Si(001). That is one of 48 networks that were annealed by switching bonds under a model of springs, with six H atoms on chosen sorts of site. The learned potential PET-MAD relaxed the lowest, and r²SCAN chose among eight for a low energy, a clean gap, a small field in the channel and a usual density. The cell was aged until 47 anneals and pushes with PET-MAD proposed nothing that r²SCAN put 0.01 eV lower. r²SCAN then relaxed its atoms and its period. A real interface has many local structures, and this is only one. The disorder of so small a cell leaves a built-in field of about 0.5 V/nm in the film, in HSE06, which shifts its levels with depth. The alloy's order has two planes of pure Si and two of half Ge in turn, which a trend with depth will follow. The three planes beside interface 2 have no Ge.", "method": "Plane-wave PAW DFT in our DFT code, with waves that fade out about a cutoff of 510 eV and end at 561, the one k-point (¼, ¼, ¼) and 0.01 eV of Gaussian smearing. The meta-GGA r²SCAN and the screened hybrid HSE06 each relaxed all the atoms, at a fixed lattice. The learned potential PET-MAD, which knows no charge, relaxed 50 starts near this site and proposed 18 forms. Rough neutral single points, and then the relaxed states' orbitals, suggested which charges could be stable with the Fermi level between about -0.2 and 1.2 eV on HSE06's scale below. No charge past ±4 was tried, nor past ±2 in a cell that differs from the clean one only by an O atom or an added H. r²SCAN relaxed the likeliest forms, and some that were built by rule, with the charge +1, 0 or −1. In each charge that it held, it also relaxed any new form among the lowest two that another learned potential found from those forms and 32 or more distortions. That search had two rounds, whose starts and forms are counted together, repeats included. The second had more and other distortions, and handed up to twice as many forms to r²SCAN. In the end each charge's Gaussian was moved across the layers from the defect's centre, by its fitted dipole over that charge and by 4 Å at most. The dipole was fitted again there, and that correction is the one used unless it gave a lower energy. The forms were then ranked again. HSE06 relaxed the lowest of them and further starts, with the charge +1, 0 or −1. Each charge's lowest state was then solved again, in every functional, with a free spin and a search for lower electronic states. A charge counts only if it stays at the defect. Its periodic images are removed by this study's own solution of Komsa and Pasquarello's model, with a Gaussian charge and a fitted dipole between layers of calculated permittivity, lined up at the far atoms. As a check, HSE06 relaxed each state again in a cell of twice the area, without that search. A layer's band edges are calculated apart, in the same functional on a k-mesh, and lined up by the potential at its inner atoms. They are the bulk material's, and lack a thin layer's confinement, though a monolayer's are those of the lone sheet. A crystal's have r²SCAN's shift from spin–orbit coupling, which nothing else has, and a glass's lie in the tails of its bands. No energy has vibrations or temperature.", "known_errors": "Against 10 measured levels of dangling bonds at Si and SiC under SiO₂, HSE06 was 0.58 eV off on average (28% of the gap). That failed our check, as it did no better between like cases than predicting no change. On Si its +1/0 levels were on average 0.31 eV too low (28%), and its 0/−1 levels 0.13 eV too high (12%). On SiC those of a C adatom over a second-layer C, which may not be the measured centre, were 2.01 eV too high (62%). Against 46 measured levels of main-group defects in bulk crystals, placed in the middle of such stacks' channels, HSE06 gave a value for 43, and was 0.13 eV off on average (7% of the gap). That missed our marks, but beat predicting no change between like cases. Against 24 measured levels of transition metals placed likewise, HSE06 was 0.18 eV off on average (13% of the gap). That passed our check. Against 9 measured levels in insulators, which are less surely assigned, HSE06 gave a value for 7, and was 0.54 eV off on average (8% of the insulator's calculated gap), mostly too low. That missed our marks, but beat predicting no change between like cases. Against 36 measured valence offsets at insulators, HSE06 was 0.73 eV off on average (36% of their size), mostly too low. That missed our marks, but beat predicting no change between like cases. HSE06's isotropic hyperfine couplings were a median of 22% from 9 measured ones. That missed our marks, but beat predicting no change between like cases. A 4×4 k-mesh moved r²SCAN's formation energies of seven defects by up to 0.03 eV (about 1%) in a stack on Si that is 12 Å wide, and a Si vacancy's by 0.18 eV (about 5%) in one of 11 Å. The search for forms had one round unless the method says two, and it can miss a lower one, above all in a glass. After one round, a harder search put some charge over 0.1 eV lower in r²SCAN in 18 of 70 random defects, by 0.55 eV on average (19% of those formation energies) and up to 1.3. After two, a third round did so in 8 of 50 others, by 0.47 eV on average (23% of those formation energies) and up to 1.0. A state with fewer than two unpaired electrons had our DFT code's light search for lower electronic states, and its standard one lowered none of 180 such states. In 139 defects, VASP's r²SCAN levels on the same structures differed by 0.02 eV on average (0.8% of the first layer's HSE06 gap).", "notes": ["A cell of twice the area moves HSE06's energy of charge +1 by +0.17 eV, so the values aren't converged to better than that."], "conventions": "Edges, levels and orbitals count from each functional's own valence edge of Si₀.₇₅Ge₀.₂₅, where that layer comes nearest to the defect. A formation energy has the Fermi level there, and exchanges atoms with N₂ molecules and Si. A solid element has its r²SCAN structure, a dense k-mesh, and no spin unless it's Cr, Mn, Fe, Co or Ni. Atoms keep their numbers in the clean stack. The near atoms' places count from the defect's centre, with z across the layers. Each is at its periodic image nearest that, so a bond may cross the cell's edge. An IAO charge is an atom's charge in our DFT code's intrinsic atomic orbitals. A distortion includes any shift of whole layers against each other, which so small a cell can exaggerate.", "the_site_in_the_clean_stack_in_HSE06": {"atoms": [{"atom": "Si19", "bonds_angstrom": ["Si 2.359", "Si 2.363", "Si 2.365", "Ge 2.378"], "bond_angles_degrees": [107.6, 108.6, 108.9, 109.5, 110.0, 112.2], "iao_charge": 0.02}]}, "band_edges_eV": {"HSE06": {"Si₀.₇₅Ge₀.₂₅": {"valence": 0.0, "conduction": 0.91}, "amorphous SiO₂": {"valence": -4.39, "conduction": 3.08}}, "HISS": {"Si₀.₇₅Ge₀.₂₅": {"valence": 0.0, "conduction": 1.17}, "amorphous SiO₂": {"valence": -4.91, "conduction": 3.63}}, "TASK": {"Si₀.₇₅Ge₀.₂₅": {"valence": 0.0, "conduction": 0.84}, "amorphous SiO₂": {"valence": -4.14, "conduction": 4.36}}, "r²SCAN": {"Si₀.₇₅Ge₀.₂₅": {"valence": 0.0, "conduction": 0.57}, "amorphous SiO₂": {"valence": -3.77, "conduction": 2.59}}, "G₀W₀ from HSE06, in the bulk crystal, on HSE06's scale, with no like correction to the defect's levels": {"known_error": "G₀W₀'s edges aren't shown to be better than the hybrids'. It has no vertex terms or vibrations, its gap of Si is 1.41 eV, or 26% over the 1.12 measured at room temperature, and a start from r²SCAN made seven crystals' gaps 6 to 15% narrower.", "Si₀.₇₅Ge₀.₂₅": {"valence": -0.55, "conduction": 0.63}}}, "lowest held charges as the Fermi level rises through the gap of Si₀.₇₅Ge₀.₂₅": {"HSE06": ["+1", "0", "−1"], "HISS": ["+1", "0", "−1"], "TASK": ["0", "−1"], "r²SCAN": ["0", "−1"]}, "charge_transition_levels": [{"charges": "+1/0", "eV": {"HSE06": 0.06, "HISS": 0.16, "TASK": -0.15, "r²SCAN": -0.15}, "against Si₀.₇₅Ge₀.₂₅": {"in the gap": ["HSE06", "HISS"], "under the valence edge": ["TASK", "r²SCAN"]}, "in_HSE06": {"both_charges_can_be_the_lowest": true, "mass_weighted_distortion_angstrom_root_u": 3.3, "from the edges of Si₀.₇₅Ge₀.₂₅, eV": {"over_valence": 0.06, "under_conduction": 0.85}, "from the edges of amorphous SiO₂, eV": {"over_valence": 4.45, "under_conduction": 3.02}, "at the fixed atoms of charge +1": {"vertical_level_eV": 0.24, "relaxation_energy_eV": 0.18}, "at the fixed atoms of charge 0": {"vertical_level_eV": -0.08, "relaxation_energy_eV": 0.14}, "eV in a cell of twice the area": 0.0}}, {"charges": "0/−1", "eV": {"HSE06": 0.56, "HISS": 0.86, "TASK": 0.48, "r²SCAN": 0.36}, "against Si₀.₇₅Ge₀.₂₅": {"in the gap": ["HSE06", "HISS", "TASK", "r²SCAN"]}, "in_HSE06": {"both_charges_can_be_the_lowest": true, "mass_weighted_distortion_angstrom_root_u": 3.8, "from the edges of Si₀.₇₅Ge₀.₂₅, eV": {"over_valence": 0.56, "under_conduction": 0.35}, "from the edges of amorphous SiO₂, eV": {"over_valence": 4.96, "under_conduction": 2.52}, "at the fixed atoms of charge 0": {"vertical_level_eV": 0.83, "relaxation_energy_eV": 0.26}, "at the fixed atoms of charge −1": {"vertical_level_eV": 0.31, "relaxation_energy_eV": 0.25}, "eV in a cell of twice the area": 0.49}}], "U = E(q+1) + E(q−1) − 2E(q), in eV, by q": {"0": {"HSE06": 0.5, "HISS": 0.69, "TASK": 0.63, "r²SCAN": 0.51}}, "charge_states": [{"charge": "+1", "formation_energy_eV": {"HSE06": 1.09, "HISS": 1.13, "r²SCAN": 1.1}, "in_HSE06": {"net_spin_moment_mu_B": 0, "atoms": [{"atom": "N209", "bonds_angstrom": {"Si1": 1.773, "Si10": 1.796, "Si11": 1.817}, "bond_angles_degrees": [102.1, 119.6, 122.7], "iao_charge": -1.02}, {"atom": "Si1", "bonds_angstrom": {"H111": 1.487, "O154": 1.607, "N209": 1.773, "Si9": 2.363}, "bond_angles_degrees": [102.4, 106.7, 110.5, 111.6, 112.3, 112.7], "iao_charge": 1.05, "iao_charge_in_the_clean_stack": 0.69}, {"atom": "Si10", "bonds_angstrom": {"N209": 1.796, "Si4": 2.425, "Si28": 2.466, "Si18": 2.522}, "bond_angles_degrees": [104.8, 104.9, 106.8, 107.9, 109.6, 121.8], "iao_charge": 0.34, "iao_charge_in_the_clean_stack": -0.15}], "new_bonds_angstrom": {"Si1–N209": 1.77, "Si10–Si28": 2.47, "Si10–N209": 1.8, "Si11–N209": 1.82}, "broken_bonds_angstrom": {"Si1–Si10": 2.78}, "largest_move_of_a_host_atom_angstrom": {"within 5 Å": 1.94, "beyond": 0.38}, "localised_orbitals": [{"eV": 0.31, "spin": "both", "filling": 0.0, "share_on_the_near_atoms": 0.53, "largest_shares": {"Ge25": 0.37}}], "included_correction_for_periodic_images_eV": 0.04, "near_atoms_angstrom": {"N209": [-0.06, 0.03, 0.12], "Si1": [-0.07, 1.43, -0.96], "Si10": [1.65, -0.05, 0.64], "Si11": [-0.95, -1.51, -0.27], "H111": [1.38, 1.65, -1.21], "O154": [-0.75, 1.12, -2.38], "Si4": [2.85, -0.93, -1.28], "O205": [1.76, -1.98, -1.96], "Si3": [0.51, -2.94, -1.47], "Ge25": [-1.24, 0.97, 2.94], "Si8": [-2.91, -0.94, -1.46], "Si9": [-1.01, 3.34, 0.06], "Si28": [1.9, -1.7, 2.46], "Si22": [-2.48, 2.13, 1.35], "Si18": [2.94, 2.02, 1.3], "Si14": [-3.79, 0.76, -0.04], "Si24": [-2.22, -3.07, 1.23]}}, "change of HSE06's formation energy in a cell of twice the area, eV": 0.17, "higher_forms_without_the_electronic_search": {"HSE06": [{"eV_higher": 0.12, "net_spin_moment_mu_B": 0, "new_bonds_angstrom": {"Si1–N209": 1.76, "Si10–Ge25": 2.41, "Si10–Si28": 2.39, "Si10–N209": 1.76, "Si11–N209": 1.78}, "broken_bonds_angstrom": {"Si1–Si10": 2.87, "Si4–Si10": 4.07}}], "r²SCAN": [{"eV_higher": 0.12, "net_spin_moment_mu_B": 0, "new_bonds_angstrom": {"Si1–N209": 1.77, "Si10–Ge25": 2.41, "Si10–Si28": 2.39, "Si10–N209": 1.76, "Si11–N209": 1.79}, "broken_bonds_angstrom": {"Si1–Si10": 2.87, "Si4–Si10": 4.05, "Si10–Si18": 2.68}}, {"eV_higher": 0.25, "net_spin_moment_mu_B": 0, "new_bonds_angstrom": {"Si10–N209": 1.9, "Si11–N209": 1.97, "Ge25–N209": 2.3, "Si28–N209": 1.92}}]}}, {"charge": "0", "formation_energy_eV": {"HSE06": 1.15, "HISS": 1.29, "r²SCAN": 0.96}, "in_HSE06": {"net_spin_moment_mu_B": 1, "atoms": [{"atom": "N209", "bonds_angstrom": {"Si1": 1.758, "Si10": 1.786, "Si11": 1.799}, "bond_angles_degrees": [103.7, 120.9, 126.3], "iao_charge": -1.02}, {"atom": "Ge25", "bonds_angstrom": {"Si40": 2.347, "Si22": 2.35, "Ge33": 2.407}, "bond_angles_degrees": [107.9, 108.3, 112.8], "iao_charge": -0.07, "iao_charge_in_the_clean_stack": -0.07}, {"atom": "Si1", "bonds_angstrom": {"H111": 1.485, "O154": 1.613, "N209": 1.758, "Si9": 2.367}, "bond_angles_degrees": [103.0, 106.6, 110.8, 110.9, 111.9, 113.2], "iao_charge": 1.05, "iao_charge_in_the_clean_stack": 0.69}, {"atom": "Si10", "bonds_angstrom": {"N209": 1.786, "Si4": 2.415, "Si28": 2.46, "Si18": 2.522}, "bond_angles_degrees": [101.7, 105.9, 106.8, 107.6, 111.1, 122.4], "iao_charge": 0.34, "iao_charge_in_the_clean_stack": -0.15}], "new_bonds_angstrom": {"Si1–N209": 1.76, "Si10–Si28": 2.46, "Si10–N209": 1.79, "Si11–N209": 1.8}, "broken_bonds_angstrom": {"Si1–Si10": 2.79}, "largest_move_of_a_host_atom_angstrom": {"within 5 Å": 1.89, "beyond": 0.36}, "hirshfeld_spins": {"Ge25": 0.45}, "hyperfine_couplings_MHz": [{"atom": "Ge25", "isotope": "Ge-73", "isotropic": -133.7, "principal_values": [-182.7, -109.4, -109.0]}, {"atom": "Si46", "isotope": "Si-29", "isotropic": -28.3, "principal_values": [-37.6, -24.3, -23.1]}, {"atom": "Si41", "isotope": "Si-29", "isotropic": -22.8, "principal_values": [-34.3, -17.5, -16.7]}, {"atom": "Si40", "isotope": "Si-29", "isotropic": -6.0, "principal_values": [-17.1, -1.6, 0.6]}], "localised_orbitals": [{"eV": 0.9, "spin": "down", "filling": 0.0, "share_on_the_near_atoms": 0.51, "largest_shares": {"Ge25": 0.3, "Si40": 0.06}}], "included_correction_for_periodic_images_eV": 0.0, "near_atoms_angstrom": {"N209": [0.0, 0.0, 0.0], "Si1": [-0.03, 1.45, -1.0], "Si10": [1.67, -0.05, 0.62], "Si11": [-0.92, -1.52, -0.29], "H111": [1.41, 1.69, -1.28], "O154": [-0.73, 1.17, -2.43], "Ge25": [-1.04, 0.75, 2.81], "Si4": [2.87, -0.95, -1.27], "O205": [1.79, -2.02, -1.96], "Si3": [0.53, -2.97, -1.46], "Si8": [-2.9, -0.94, -1.44], "Si9": [-1.01, 3.31, 0.08], "Si22": [-2.42, 2.07, 1.43], "Si28": [1.89, -1.69, 2.44], "Si18": [2.93, 2.03, 1.31], "Si14": [-3.75, 0.77, -0.01], "Si24": [-2.2, -3.05, 1.24], "Ge33": [0.37, 2.22, 4.09], "Si40": [-2.44, -0.57, 4.15]}}, "change of HSE06's formation energy in a cell of twice the area, eV": 0.1, "higher_forms_without_the_electronic_search": {"r²SCAN": [{"eV_higher": 0.23, "net_spin_moment_mu_B": 1, "new_bonds_angstrom": {"Si10–N209": 1.82, "Si11–N209": 1.86, "Si28–N209": 1.81}}, {"eV_higher": 0.27, "net_spin_moment_mu_B": 1, "new_bonds_angstrom": {"Si1–N209": 1.76, "Si10–Ge25": 2.42, "Si10–Si28": 2.39, "Si10–N209": 1.76, "Si11–N209": 1.79}, "broken_bonds_angstrom": {"Si1–Si10": 2.87, "Si4–Si10": 3.61}}, {"eV_higher": 0.44, "net_spin_moment_mu_B": 1, "new_bonds_angstrom": {"Si10–N209": 1.79, "Ge25–N209": 1.99, "Si28–N209": 1.78}}, {"eV_higher": 0.82, "net_spin_moment_mu_B": 1, "new_bonds_angstrom": {"Si10–N209": 1.83, "Si11–N209": 1.82, "Ge25–N209": 1.99}}, {"eV_higher": 0.93, "net_spin_moment_mu_B": 1, "new_bonds_angstrom": {"Si11–N209": 1.83, "Ge25–N209": 1.99, "Si28–N209": 1.81}}]}}, {"charge": "−1", "formation_energy_eV": {"HSE06": 1.71, "HISS": 2.15, "r²SCAN": 1.32}, "in_HSE06": {"net_spin_moment_mu_B": 0, "atoms": [{"atom": "N209", "bonds_angstrom": {"Si1": 1.747, "Si10": 1.782, "Si11": 1.79}, "bond_angles_degrees": [105.4, 121.1, 129.6], "iao_charge": -1.03}, {"atom": "Si1", "bonds_angstrom": {"H111": 1.483, "O154": 1.621, "N209": 1.747, "Si9": 2.372}, "bond_angles_degrees": [103.7, 106.1, 110.1, 111.1, 111.4, 114.0], "iao_charge": 1.04, "iao_charge_in_the_clean_stack": 0.69}, {"atom": "Si10", "bonds_angstrom": {"N209": 1.782, "Si4": 2.4, "Si28": 2.444, "Si18": 2.517}, "bond_angles_degrees": [98.4, 107.2, 107.3, 107.6, 112.3, 122.6], "iao_charge": 0.34, "iao_charge_in_the_clean_stack": -0.15}], "new_bonds_angstrom": {"Si1–N209": 1.75, "Si10–Si28": 2.44, "Si10–N209": 1.78, "Si11–N209": 1.79}, "broken_bonds_angstrom": {"Si1–Si10": 2.81}, "largest_move_of_a_host_atom_angstrom": {"within 5 Å": 1.82, "beyond": 0.34}, "localised_orbitals": [{"eV": 0.29, "spin": "both", "filling": 1.0, "share_on_the_near_atoms": 0.47, "largest_shares": {"Ge25": 0.27, "Si40": 0.06, "Si22": 0.04, "Ge33": 0.04}}], "included_correction_for_periodic_images_eV": 0.04, "near_atoms_angstrom": {"N209": [0.08, -0.02, -0.13], "Si11": [-0.89, -1.52, -0.31], "Si1": [0.01, 1.46, -1.04], "Si10": [1.71, -0.06, 0.59], "H111": [1.43, 1.75, -1.35], "Ge25": [-0.82, 0.5, 2.68], "O154": [-0.73, 1.24, -2.47], "Si4": [2.89, -0.98, -1.29], "Si8": [-2.88, -0.95, -1.41], "Si3": [0.56, -2.99, -1.46], "O205": [1.83, -2.06, -1.97], "Si22": [-2.33, 1.98, 1.53], "Si9": [-1.01, 3.26, 0.12], "Si28": [1.88, -1.67, 2.42], "Si18": [2.92, 2.02, 1.31], "Si14": [-3.71, 0.77, 0.03], "Si24": [-2.18, -3.03, 1.26]}}, "change of HSE06's formation energy in a cell of twice the area, eV": 0.03, "higher_forms_without_the_electronic_search": {"r²SCAN": [{"eV_higher": 0.2, "net_spin_moment_mu_B": 0, "new_bonds_angstrom": {"Si10–N209": 1.8, "Si11–N209": 1.84, "Si28–N209": 1.78}}, {"eV_higher": 0.47, "net_spin_moment_mu_B": 0, "new_bonds_angstrom": {"Si3–N209": 1.72, "Si10–Si28": 2.58, "Si10–N209": 1.86, "Si11–Ge25": 2.67, "Si11–N209": 1.72}, "broken_bonds_angstrom": {"Si3–Si11": 3.13, "Si10–Si18": 2.96}}, {"eV_higher": 0.6, "net_spin_moment_mu_B": 0, "new_bonds_angstrom": {"Si10–N209": 1.77, "Ge25–N209": 1.97, "Si28–N209": 1.76}}, {"eV_higher": 0.99, "net_spin_moment_mu_B": 0, "new_bonds_angstrom": {"Si10–N209": 1.82, "Si11–N209": 1.79, "Ge25–N209": 1.96}}, {"eV_higher": 1.23, "net_spin_moment_mu_B": 0, "new_bonds_angstrom": {"Si11–N209": 1.81, "Ge25–N209": 1.96, "Si28–N209": 1.78}}]}}], "agreement_of_the_functionals": {"formation_energies_of_one_sign": "3 of 3"}, "run_times": ["r²SCAN relaxation in our DFT code (208 atoms): 37 s on 16 vCPUs (AMD EPYC).", "search of the defect's forms with the learned potential PET-MAD, 2 runs (208 atoms): 254 to 370 s each on 16 vCPUs (AMD EPYC, Intel Xeon).", "r²SCAN single point with a search for lower states in our DFT code (208 atoms): 97 s on 16 vCPUs (AMD EPYC).", "r²SCAN rough single points on the proposed forms in our DFT code, 5 runs (208 atoms): 29 to 106 s each on 16 vCPUs (AMD EPYC 9755, Intel Xeon 6975P-C).", "r²SCAN relaxation in our DFT code, 30 runs (208 atoms): 11 to 27 s each on one H100.", "relaxations with a learned potential, and not DFT, 6 runs (208 atoms): 6 to 11 s each on one shared H100.", "r²SCAN single point with a search for lower states in our DFT code, 3 runs (208 atoms): 11 to 14 s each on one H100.", "HSE06 relaxation in our DFT code (208 atoms): 221 s on 16 vCPUs (AMD EPYC).", "HSE06 single point with a search for lower states in our DFT code, 8 runs (208 atoms): 29 to 34 s each on one H100.", "HSE06 relaxation in our DFT code, 7 runs (208 to 416 atoms): 14 to 68 s each on one H100.", "HISS single point with a search for lower states in our DFT code, 3 runs (208 atoms): 44 to 45 s each on one H100.", "HISS single point with a search for lower states in our DFT code (208 atoms): 58 s on one H200.", "TASK single point with a search for lower states in our DFT code, 3 runs (208 atoms): 11 to 14 s each on one H100.", "TASK single point with a search for lower states in our DFT code (208 atoms): 91 s on 16 vCPUs (AMD EPYC).", "HSE06 relaxation in our DFT code (416 atoms): 40 s on one H200."]}